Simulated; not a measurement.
{"formula": "Nb4RhPt3", "space_group": "P4/mmm", "property": "relaxed structure and formation energy", "method": {"name": "r²SCAN", "program": "dft", "known_error": "On alloys and other crystals with few anions or none in our tests, it missed measured formation enthalpies by 0.05 eV per atom and volumes by 1.5% on average. Its competing phases and elements may have used any of our builds. Put on one zero, their energies agreed within 0.13 meV per atom in nine of ten, but about one magnetic run in fifty ended in another state."}, "notes": ["A learned potential took the relaxation's first steps, and DFT finished it. No distortion of lower symmetry was looked for, except any that an order of spins or orbitals brings, so the crystal may be unstable against one.", "The values with spin–orbit coupling rest on a further run, with no atom moved. All the others leave it out.", "The hull is built from a list of measured and predicted phases of these elements, in the same method. Most of those were relaxed by a learned potential and then loosely by DFT, which in a few left the potential's cell as it was.", "In our tests the cohesive energies of 22 transition metals missed by 0.4 eV per atom on average, and a compound carries its elements' errors in proportion.", "The states at the Fermi level are averaged over about 0.1 eV.", "A label such as Nb1 counts that element's sites, in the structure's order.", "The formation energy is relative to bcc Nb, fcc Rh and fcc Pt."], "values": {"formation_energy_eV_per_atom": -0.645, "energy_above_hull_meV_per_atom": 20, "cohesive_energy_eV_per_atom": 6.67, "band_gap_eV": 0.0, "states_at_fermi_level_per_eV_per_atom": 0.66, "unenhanced_sommerfeld_coefficient_mJ_per_K2_per_mol_of_atoms": 1.57, "density_g_per_cm3": 13.73, "volume_Å3_per_atom": 16.02, "magnetic_order": "none", "formation_energy_with_spin_orbit_eV_per_atom": -0.64, "band_gap_with_spin_orbit_eV": 0.0, "states_at_fermi_level_with_spin_orbit_per_eV_per_atom": 0.65, "dimensions_of_bonding": 3, "is_polar": false, "nearest_neighbours_Å": {"Nb–Rh": 2.78, "Nb–Nb": 2.81, "Pt–Pt": 2.81}, "neighbours": {"Nb1": "4 Rh at 2.78 Å, 4 Nb at 2.81 Å and 4 Pt at 2.88 Å [cuboctahedron]", "Nb2": "4 Nb at 2.81 Å and 8 Pt (4 at 2.84 and 4 at 2.86 Å) [cuboctahedron]", "Rh": "8 Nb at 2.78 Å and 4 Rh at 2.81 Å [cuboctahedron]", "Pt1": "4 Pt at 2.81 Å and 8 Nb at 2.86 Å [cuboctahedron]", "Pt2": "4 Pt at 2.81 Å and 8 Nb (4 at 2.84 and 4 at 2.88 Å) [cuboctahedron]"}, "lowest_mixture_of_other_formulas": [{"formula": "NbPt", "space_group": "P4/mmm", "share_of_atoms": 0.5, "formation_energy_eV_per_atom": -0.71, "structure_is_by_analogy": true}, {"formula": "Nb2RhPt", "space_group": "P4/mmm", "share_of_atoms": 0.5, "formation_energy_eV_per_atom": -0.609, "structure_is_from": "Alexandria"}], "energy_above_that_mixture_meV_per_atom": 15}, "structure": {"cell": {"a": 2.809, "c": 16.24}, "sites": [["Nb", "2g", 0, 0, 0.1195], ["Nb", "2g", 0, 0, 0.3733], ["Rh", "1c", 0.5, 0.5, 0], ["Pt", "1d", 0.5, 0.5, 0.5], ["Pt", "2h", 0.5, 0.5, 0.2481]], "relaxed_in": "r²SCAN", "before_relaxation": {"source": "a calculated one from the Alexandria database", "space_group": "P4/mmm", "cell": {"a": 2.834, "c": 16.323}, "sites": [["Nb", "2g", 0, 0, 0.1201], ["Nb", "2g", 0, 0, 0.3735], ["Rh", "1c", 0.5, 0.5, 0], ["Pt", "1d", 0.5, 0.5, 0.5], ["Pt", "2h", 0.5, 0.5, 0.2484]]}}, "notes_on_the_results": {"notes": ["The crystal lies 20 meV per atom above another structure of this formula, one from OQMD in space group C2/m. That structure has a formation energy of −0.665 eV per atom and 16.0 Å³ per atom, and is listed with 8 atoms in its primitive cell. On its own mesh of k-points, that structure's gap is zero in r²SCAN.", "No lower state came from starting with parallel or opposed spins."]}, "run_times": {"relaxation_and_ground_state": ["The learned potential PET-MAD, first guess at the structure, which DFT may not use (8 atoms): 13 s on 4 vCPUs (AMD EPYC).", "r²SCAN single point, 10 runs (8 atoms): from 8 s (324 k-points, light settings) to 22 s (324 k-points, spin-polarised, light settings) on 4 vCPUs, summing to 2.3 min.", "r²SCAN single point, 2 runs (16 atoms, 196 k-points, spin-polarised, light settings): 9 to 10 s each on 16 vCPUs (AMD EPYC).", "r²SCAN relaxation, 2 runs (8 atoms, 4 steps): 8 s (507 k-points) and 8 s (676 k-points) on 16 vCPUs (AMD EPYC).", "r²SCAN single point with band energies (8 atoms, 392 k-points, bands at 198 k-points): 7 s on 16 vCPUs (AMD EPYC).", "r²SCAN single point with density of states (8 atoms, 162 k-points, 1,296-point k-mesh for the density of states): 19 s on 4 vCPUs (AMD EPYC).", "r²SCAN+SOC single point with density of states (8 atoms, 162 k-points, 1,296-point k-mesh for the density of states): 19 s on 16 vCPUs (AMD EPYC).", "Together these used 28 vCPU-minutes."]}}